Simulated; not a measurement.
{"formula": "BaAlF5", "space_group": "P2_12_12_1", "property": "band gap", "method": {"name": "HSE06, without phonons or spin–orbit coupling, but for the values that name the coupling", "program": "dft", "known_error": "In our tests on 19 halides to which it gave over 6 eV, HSE06 was 2 eV narrower than the measured gap on average."}, "structure": {"cell": {"a": 4.87, "b": 5.624, "c": 13.693}, "sites": [["Ba", "4a", 0.2275, 0.1595, 0.3421], ["Al", "4a", 0.1784, 0.1493, 0.084], ["F", "4a", 0.0262, 0.8449, 0.4989], ["F", "4a", 0.0491, 0.9003, 0.0194], ["F", "4a", 0.1082, 0.6496, 0.332], ["F", "4a", 0.1512, 0.0491, 0.6669], ["F", "4a", 0.2006, 0.5959, 0.6485]], "relaxed_in": "r²SCAN", "starting_structure": "a measured one from the Crystallography Open Database"}, "values": {"band_gap_eV": 10.01, "gap_type": "direct", "valence_top_at": "Γ", "conduction_bottom_at": "Γ", "least_direct_gap_eV": 10.01, "band_gap_with_spin_orbit_eV": 10.01}, "ground_state": {"method": "r²SCAN", "program": "dft", "energy_above_hull_meV_per_atom": 0, "band_gap_eV": 8.7, "magnetic_order": "none"}, "notes_on_the_results": {"notes": ["Spin–orbit coupling doesn't change the gap in r²SCAN on this structure, and so is taken not to change HSE06's."]}, "run_times": {"this_property": ["HSE06 single point (28 atoms, 18 k-points): 1.9 min on 16 vCPUs (AMD EPYC).", "r²SCAN+SOC single point with band energies (28 atoms, 24 k-points, with a search for the band edges over many further k-points): 8.8 min on 16 vCPUs (AMD EPYC).", "Together these used 2.9 vCPU-hours.", "Of these, the runs added for a study of the band edges with spin–orbit coupling (methods run: r²SCAN+SOC) used 2.3 vCPU-hours.", "A calculation may also rest on runs that weren't added for it."]}}